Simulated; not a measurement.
{"property": "migration barrier of a dopant or an impurity", "host": "HfZrO4", "host_structure": "ordered ferroelectric", "guest": "Na", "defect": "interstitial Na", "charge": 1, "unpaired_electrons": 0, "choice_of_charge": "Only this charge was tried. It needn't be the stable one at a given Fermi level.", "definition": "The highest point of the lowest path that was found on which the guest can travel without end in at least one direction, counted from the defect's lowest form (a form is a relaxed local minimum), at a fixed charge and spin. As for diffusion in equilibrium, the path needn't pass through that form, though a guest that starts there has to get out of it first. The guest may take a host atom's site while that atom stays beside it (within 3.3 Å for the lowest form, unless the path has a lower one, and about 4.7 Å on the way, or 0.3 Å more in the larger cell). It leaves out the energy to form the defect, and any trapping at others.", "method": "Plane-wave PAW DFT in our DFT code, on the host's r²SCAN lattice, with the supercell fixed and all atoms free. Forms were relaxed from many starts and joined by climbing-image elastic bands, in r²SCAN at 420 eV, in 96 sites with one mean-value k-point. The search then went on from its low forms and hops in 240 sites with the Γ point. In all it took 104 relaxations and 62 bands in r²SCAN. r²SCAN's barrier is from single points on the deciding structures, at 520 eV with one mean-value k-point. HSE06's adds to each of those the change from r²SCAN to HSE06 in the 96-site cell, where both relaxed the forms and the bands. HSE06 had no search of its own. The barrier has no spin polarisation. Single points at 420 eV, with the searches' k-points, then tested the lowest form and the highest saddle against r²SCAN's triplet and, if that lay under 2.5 eV above, against a start with opposite spins. Warnings about magnetism can come from those. A charged cell has a uniform background, and no correction, which would nearly cancel in a barrier. There is no zero-point, thermal, spin–orbit or added dispersion term.", "known_errors": "Against measured barriers of interstitials, r²SCAN missed 13 in covalent semiconductors, mostly silicon, by 0.11 eV on average (at worst 0.75 too low); 5 of H, Li and He in TiO₂, SnO₂ and In₂O₃ by 0.42 eV on average (at worst 1.15 too low); and 10 loosely measured ones, most in nitrides, by 0.43 eV on average (at worst 1.15 too low). HSE06 did about as well. None was of a halogen or in HfO₂, ZrO₂ or Al₂O₃, and a measured barrier can include trapping or be along a harder direction. The search can miss a lower form or path. A second one, with other random starts and twice the effort, moved 3 of 97 barriers by over 0.1 eV. VASP, on the same structures, came within 0.02 eV of 18 r²SCAN barriers of closed-shell defects in hosts with a gap, on average, and 0.11 at worst.", "migration_barrier_eV": {"r2SCAN": 2.11, "HSE06": 2.02}, "r2SCAN_barrier_is_for_travel": "along [1 0 0]", "directions": {"about": "These are r²SCAN's as relaxed, and those by extent count from form A. Directions and planes are in the conventional cell, and stand for their equivalents, which together may span more dimensions than one path does. All but the lowest had a lighter search, and so are upper bounds.", "r2SCAN_barriers_by_extent_of_travel_eV": {"along [1 0 0]": 2.11, "within the (0 1 0) plane": 2.39, "in all three dimensions": 2.77}}, "path": {"about": "Structures and energies here are r²SCAN's as relaxed, before the final single points, and energies count from form A. A letter stands for all of a form's copies by symmetry, and a hop may be taken either way. Up to five of the lowest forms are listed, with those on the path. Other atoms than those named may lie well off their sites.", "forms": {"A": {"r2SCAN_energy_eV": 0.0, "is": "Na between the sites. Nearest to the guest are 6 O at 1.99 to 2.32 Å."}, "B": {"r2SCAN_energy_eV": 0.09, "is": "Na between the sites. Nearest to the guest are 6 O at 1.98 to 2.34 Å."}, "C": {"r2SCAN_energy_eV": 2.53, "is": "Na 0.8 Å from a site of Hf, with a displaced Hf atom 2.5 Å from it. Nearest to the guest are 5 O at 2.05 to 2.34 Å and 1 Hf at 2.55 Å."}}, "hops": [{"hop": 1, "between": ["A", "B"], "largest_moves": "Na by 3.2 Å", "r2SCAN_energies_along_it_eV": [0.0, 0.2, 0.77, 1.69, 2.11, 1.76, 0.91, 0.32, 0.09], "is_the_highest": true}, {"hop": 2, "between": ["A", "B"], "largest_moves": "Na by 3.2 Å", "r2SCAN_energies_along_it_eV": [0.0, 0.23, 0.83, 1.72, 2.08, 1.66, 0.8, 0.26, 0.09]}], "a_sequence_of_hops_that_repeats": [1, 2], "at_the_highest_saddle": "Nearest to the guest are 3 O at 1.95 to 2.08 Å, 1 O at 2.35 Å and 1 Zr at 2.37 Å."}, "r2SCAN_as_relaxed_by_sites_in_the_supercell_eV": {"96": 1.94, "240": 2.11, "96, for the larger cell's form and saddle": 1.94}, "structures": {"about": "The cells are the host's r²SCAN ones. The atoms are those within 4.5 Å of the guest, in Å from it, as r²SCAN relaxed them. The saddle needn't lie beside the lowest form.", "space_group": "Pc (7)", "conventional_cell_ang": [[5.079, 0.0, 0.0], [0.0, 5.051, 0.0], [-0.016, 0.0, 5.266]], "supercell_ang": [[10.173, -10.103, -5.266], [-10.173, -10.103, 5.266], [-5.046, -10.103, -10.531]], "lowest_form": ["Na 0.00 0.00 0.00", "O -1.17 1.03 -1.24", "O 1.04 -1.28 1.23", "O -1.50 -1.23 0.84", "O 1.56 1.48 0.28", "O -0.91 1.42 1.51", "O 1.04 -1.49 -1.45", "Zr 2.54 -0.16 -0.52", "Hf -0.24 -0.25 2.62", "Hf -0.28 2.65 -0.22", "Hf -0.20 -2.70 -0.15", "O -1.47 -1.51 -1.77", "Hf -0.22 -0.20 -2.88", "O 1.57 0.80 -2.30", "Zr -2.86 -0.22 -0.55", "O 1.56 0.79 3.01", "O -3.53 1.47 0.35", "O 3.62 -1.24 0.86", "O 1.59 -3.60 0.36", "Zr 2.27 2.47 2.10", "O 1.03 3.50 -1.57", "O -0.96 -3.61 1.57", "Zr 2.32 -2.61 2.17", "O 1.01 3.86 1.06", "O -0.94 1.46 -3.76", "O -1.52 -1.62 3.54", "O 1.02 -1.57 3.80", "O -1.52 3.87 0.88", "Zr -2.77 2.44 2.12", "O -1.50 3.57 -1.79", "O -3.58 0.77 -2.31", "O 3.63 -1.56 -1.79", "Zr -2.79 -2.58 2.11", "O -4.06 -1.21 1.06", "O -0.98 0.80 4.23", "O 4.22 0.82 -1.12", "O 1.05 -1.22 -4.17"], "highest_saddle": ["Na 0.00 0.00 0.00", "O -0.66 1.76 0.52", "O 0.49 -1.68 -0.92", "O 0.20 -0.80 1.91", "O 2.03 1.16 -0.27", "Zr 1.32 0.00 -1.97", "Hf -1.78 0.33 1.65", "O -2.16 -1.39 0.52", "O -0.24 1.43 -2.39", "Zr 0.98 -2.54 1.10", "Zr 1.00 2.71 1.16", "O -2.90 1.22 -0.13", "O -2.23 -0.79 -2.09", "Hf -1.55 -2.50 -1.24", "O 2.80 -1.48 0.48", "Hf -1.55 2.61 -1.16", "O -0.40 1.47 2.90", "O 0.28 -0.84 -3.48", "O 2.19 1.55 2.44", "O 0.26 3.63 -0.71", "Hf 3.46 0.20 1.41", "O -0.31 -3.86 0.03", "Zr 0.95 0.18 3.77", "O 3.10 -0.84 -2.24", "O 2.36 1.50 -2.97", "O -2.39 -0.79 3.24", "Hf -1.56 0.24 -3.82", "O -2.80 1.61 -2.78", "O 2.77 -0.82 3.13", "O -2.95 1.70 2.57", "Zr -4.11 0.24 -1.54", "O -0.32 -3.48 2.68", "O -0.32 -3.49 -2.66", "Hf 3.47 2.54 -1.26", "O -2.47 3.72 0.47"]}, "warnings_in_any_run_including_those_set_aside": {"cutoff_below_recommended": "The cutoff of 420 eV is below the recommended 500 eV.", "changed_orbitals": "An atom's p, d or f electrons moved to other orbitals or atoms between two SCF runs.", "neb_end_point": "The last end point is at least 0.048 eV higher than another geometry on the same side of the energy maximum, so the barrier from this end point is underestimated.", "lost_moment": "An atom or the cell lost its initial magnetic moment."}, "run_times": ["a first look at one charge, with several r²SCAN relaxations side by side, in our DFT code (97 atoms): 179 s on 16 vCPUs (AMD EPYC).", "a stretch of the search, which is many r²SCAN relaxations and elastic bands, in our DFT code, 3 runs (97 to 241 atoms): 1,611 to 6,465 s each on 16 vCPUs (AMD EPYC).", "r²SCAN single point, in our DFT code, 2 runs (97 atoms): 31 to 35 s each on 16 vCPUs (AMD EPYC).", "r²SCAN single point, at the higher cutoff and on the finer mesh, in our DFT code, 4 runs (241 atoms): 98 to 110 s each on 16 vCPUs (AMD EPYC).", "relaxations in r²SCAN and then in HSE06, in our DFT code, 2 runs (97 atoms): 111 to 117 s each on 16 vCPUs (AMD EPYC).", "elastic bands in r²SCAN and then in HSE06, with their ends' relaxations, in our DFT code, 2 runs (97 atoms): 748 to 761 s each on 16 vCPUs (AMD EPYC).", "HSE06 single point, in our DFT code (97 atoms): 82 s on 16 vCPUs (AMD EPYC).", "r²SCAN single points that test a closed shell against spin-polarised states, in our DFT code, 3 runs (97 to 241 atoms): 82 to 142 s each on 16 vCPUs (AMD EPYC)."]}